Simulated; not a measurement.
{"formula": "AcBi2O4Br", "space_group": "P4/mmm", "property": "electric field gradients and quadrupole couplings", "method": {"name": "r²SCAN", "program": "dft", "known_error": "In our tests on 74 crystals, 83 quadrupole couplings of various elements lay typically 10% from the measured ones, and within 25% four times in five, though small ones can be far off."}, "notes": ["The gradients are for atoms at rest. Vzz is the tensor's principal value of largest size. A coupling is the size of eQVzz/h, for the isotope's tabulated quadrupole moment Q (Stone, IAEA, INDC(NDS)-0833, 2021, and for Bi arXiv:2503.19488). The gradients are calculated with harder PAW data than usual, which can change the gradients at elements other than Bi by about a tenth.", "Spin–orbit coupling is left out, which can move the gradients at and beside Bi. In our tests it moved some heavy elements' by next to nothing, and Bi's in Bi₂Se₃ by over half.", "The remaining notes are on the crystal's structure and ground state.", "The gap in r²SCAN is typically 20 to 30% too narrow, by our tests.", "With spin–orbit coupling a gap in r²SCAN is usually too narrow, so it needn't be nearer the real one than the gap without."], "caution": "Some of these results are doubtful; see the notes after them.", "structure": {"cell": {"a": 4.022, "c": 9.524}, "sites": [["Bi", "2g", 0, 0, 0.2777], ["Ac", "1c", 0.5, 0.5, 0], ["O", "4i", 0, 0.5, 0.1681], ["Br", "1d", 0.5, 0.5, 0.5]], "relaxed_in": "r²SCAN", "starting_structure": "a calculated one from the Alexandria database"}, "values": {"sites": {"Bi": {"Vzz_1e21_V_per_m2": -15.7, "asymmetry": 0.0, "Vzz_axis": "along c", "isotope": "209Bi", "quadrupole_coupling_size_MHz": 160, "highest_NQR_line_MHz": 26.7}, "Ac": {"Vzz_1e21_V_per_m2": -41.0, "asymmetry": 0.0}, "O": {"Vzz_1e21_V_per_m2": 8.58, "asymmetry": 0.84, "isotope": "17O", "quadrupole_coupling_size_MHz": 5.31, "highest_NQR_line_MHz": 1.44}, "Br": {"Vzz_1e21_V_per_m2": -1.02, "asymmetry": 0.0, "isotope": "79Br", "quadrupole_coupling_size_MHz": 7.63, "highest_NQR_line_MHz": 3.81}}}, "ground_state": {"method": "r²SCAN", "program": "dft", "energy_above_hull_meV_per_atom": 0, "magnetic_order": "none"}, "notes_on_the_results": {"notes": ["By Löwdin's projections, Bi's p orbital along the axis of Vzz holds 0.64 electrons, and the two across it 0.53 each on average. These counts move charge from anions to cations, so they compare only between sites with like neighbours, and to about 0.03 electron. In our tests an imbalance of under 0.2 electron followed the gradient poorly.", "Where the asymmetry is near 1, Vzz's sign and axis say little."]}, "run_times": {"this_property": ["r²SCAN single point with electric field gradients (8 atoms, 256 k-points, 800 eV cutoff): 46 s on 4 vCPUs (Intel Xeon).", "r²SCAN single point (8 atoms, 256 k-points): 20 s on 4 vCPUs (Intel Xeon).", "Together these used 4.4 vCPU-minutes."]}}